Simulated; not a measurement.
{"formula": "ZrNb2C2", "space_group": "Immm", "property": "Bader charges", "method": {"name": "r²SCAN, with Bader's analysis of the density", "program": "our DFT code", "known_error": "In our tests on over 100 crystals, our DFT code's and VASP's mean charges of an element differed by 0.01 e in the median, and by about 0.3 e at most, in perchlorates, where our DFT code's match a calculation with all the electrons."}, "notes": ["A Bader charge is not an oxidation state: in a salt it's usually smaller, and in an alloy it also counts how the atoms share the space.", "Our own script averages the atoms' charges, and gives any maximum of the density on a bond between two like atoms of a non-metal or metalloid to those atoms.", "Electrons between the atoms, as in an electride, count as an atom's unless the density has a maximum there."], "structure": {"cell": {"a": 3.249, "b": 4.37, "c": 9.975}, "sites": [["Zr", "2a", 0, 0, 0], ["Nb", "4i", 0, 0, 0.3136], ["C", "4j", 0.5, 0, 0.1678]], "relaxed_in": "r²SCAN", "starting_structure": "a calculated one from the Alexandria database"}, "values": {"mean_charges_e": {"Zr": 1.65, "Nb": 1.21, "C": -2.03}, "mean_basin_volumes_Å3": {"Zr": 14.3, "Nb": 15.5, "C": 12.8}}, "ground_state": {"method": "r²SCAN", "program": "our DFT code", "energy_above_hull_meV_per_atom": 19, "magnetic_order": "none"}, "run_times": {"this_property": ["Our DFT code, r²SCAN single point with Bader charges (5 atoms, 1,296 k-points): 12 s on 4 vCPUs (AMD EPYC)."]}}